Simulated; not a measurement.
{"formula": "DyAl3Cl12", "space_group": "P3_112", "property": "point defect", "of": {"defect": "Mg on Dy's site"}, "method": {"name": "r²SCAN+rVV10 supercell at one k-point, searched from several starting structures in PBEsol, corrected for its size, and set against HSE06's band edges", "program": "VASP 6.6.1, with our DFT code for the band edges and the permittivity, and pydefect 0.10.1 for the correction", "known_error": "Twenty-four acceptors' levels were 0.26 eV from measured ones on average, and mostly too deep; formation energies were 0.5 eV off for Schottky and Frenkel pairs, nearly all in halides, and a like calculation of neutral oxygen vacancies was 0.8 eV off."}, "notes": ["The remaining notes are on the crystal's structure and ground state.", "Dy is calculated as trivalent, with its 4f electrons held in the core, so their moment and levels are left out. Its PAW file is pslibrary's, regenerated with an added f projector that was set by agreement with VASP.", "The gap in r²SCAN+rVV10 is usually too narrow, but the 4f levels that are left out, above all Pr's and Tb's, can really lie inside a wide gap, and make the real one narrower still."], "caution": "Some of these results are doubtful; see the notes after them.", "values": {"host_band_gap_eV": 5.7, "stable_charges": [1, 0, -1], "transition_levels": [{"charges": "+1/0", "above_valence_band_eV": 0.2, "below_conduction_band_eV": 5.5}, {"charges": "0/-1", "above_valence_band_eV": 1.22, "below_conduction_band_eV": 4.48}], "formation_energy_with_fermi_level_at_valence_band_top_eV": {"+1": 1.75, "0": 1.96, "-1": 3.18}, "formation_energy_with_fermi_level_in_mid_gap_eV": 0.33, "growth_for_these_energies": {"favours_the_defect": "most", "chemical_potentials_from_elements_at_0_K_eV": {"Mg": -4.29, "Dy": -7.27}, "in_equilibrium_with": ["the phases into which the crystal would decompose, in its place", "Cl₂ gas at 1000 K and 1 bar", "solid DyCl₃ from the Materials Project", "solid MgCl₂ from the Materials Project"]}, "unpaired_electrons_outside_4f_shells": {"+1": 0, "0": 1, "-1": 0}, "capture_of_a_carrier": {"charge_before": 0, "captures": "electron", "zero_phonon_line_eV": 4.48, "relaxation_energy_eV": 1.54, "mean_phonon_energy_meV": 34, "huang_rhys_factor": null, "classical_barrier_to_nonradiative_capture_eV": 1.4, "emission_peak_if_radiative_eV": 2.94, "emission_width_at_300_K_eV": 0.71}}, "structure": {"cell": {"a": 10.331, "c": 15.305}, "sites": [["Dy", "3a", 0.1689, 0.8311, "1/3"], ["Al", "3b", 0.9286, 0.0714, "5/6"], ["Al", "6c", 0.0305, 0.4434, 0.2653], ["Cl", "6c", 0.0092, 0.1754, 0.5147], ["Cl", "6c", 0.0208, 0.4775, 0.6087], ["Cl", "6c", 0.1589, 0.3401, 0.2846], ["Cl", "6c", 0.1616, 0.5028, 0.8041], ["Cl", "6c", 0.2796, 0.1297, 0.3849], ["Cl", "6c", 0.5007, 0.1808, 0.8753]], "relaxed_in": "r²SCAN+rVV10", "starting_structure": "a measured one from the Crystallography Open Database"}, "ground_state": {"method": "r²SCAN+rVV10", "program": "our DFT code", "energy_above_hull_meV_per_atom": 39, "magnetic_order_without_4f_moments": "none"}, "notes_on_the_results": {"notes": ["Charges from +1 to −1 were calculated, in a supercell of 48 atoms whose images lie 10.3 Å apart. There, at one mean-value k-point, away from Γ, VASP relaxed ten defect structures with PBEsol, and then, with r²SCAN+rVV10, the best at each charge that the defect held. A relaxation stops, often at its first step in the second functional, once it is predicted to gain under 4 meV more in the first or 8 meV in the second, and that gain is counted. One that runs out of steps may have up to 50 meV left. The size correction (after Kumagai and Oba) uses a static permittivity taken as 3.9. In our DFT code's perturbation theory with r²SCAN a polar vibration is too near zero in frequency to fix the permittivity, and that vibration is taken as real and very soft.", "Aligned by the mean electrostatic potential, HSE06's valence-band top lies 0.61 eV below r²SCAN+rVV10's, and its conduction-band bottom 0.33 eV above r²SCAN+rVV10's, whose gap is 4.76 eV with the supercell's settings. The 4f electrons of Dy are held in the core, so any band edge, level or trapping that they would bring is left out. Unless it is said below, a deep level stays put while those edges move, so its depth changes by that edge's shift.", "At a charge of −1, it has 6 Cl at 2.50 to 2.65 Å, where Dy had 8 Cl at 2.72 to 2.86 Å (of which 2 Cl are now 3.48 Å away). At a charge of 0, with one unpaired electron and 84% of the atoms' spin on two Cl, it has 6 Cl at 2.51 to 2.65 Å, where Dy had 8 Cl at 2.72 to 2.86 Å (of which 2 Cl are now 3.73 Å away), and lies 0.4 Å off the site, and 5 Cl atoms have moved 0.8 to 1.0 Å off their sites. At a charge of +1, it has 6 Cl at 2.54 to 2.60 Å, where Dy had 8 Cl at 2.72 to 2.86 Å (of which 2 Cl are now 4.33 Å away), and lies 0.6 Å off the site, and 2 Cl atoms have moved 1.8 to 1.9 Å away from the defect's site, and two Cl have formed a bond of 2.14 Å.", "The competing phases have Dy only as trivalent, so a real phase with another valence could raise the defect's least cost. These energies put the crystal 39 meV per atom above its competing phases of other formulas, so it is taken as level with them, which narrows the chemical potentials' range or fixes them.", "At a charge of 0 the defect can capture an electron from the conduction-band bottom, which frees 4.48 eV. The atoms then move, by 15.8 amu^½ Å in mass-weighted distance, and give 1.54 eV to phonons, so the emission peaks at 2.94 eV. Of that relaxation, 0.25 eV is the correction for the cell's size, mostly for the ions' polarisation beyond it. The motion and its forces are only those within the cell. By the forces that set off that motion, the phonons' mean energy is 34 meV, and so the Huang–Rhys factor is 45. That makes the band 0.54 eV wide at half its height in the cold, and 0.71 eV at 300 K. The two states' parabolas cross 1.4 eV up, which is the classical barrier to capture without light. Any error in HSE06's gap passes into these energies. Stiff modes rule the phonons' mean energy, and far softer ones the atoms' motion, so that Huang–Rhys factor can't be trusted. The electron is taken from its band's edge, though by this method it first traps itself in this crystal, by 0.53 eV, which would lower the zero-phonon line by as much. In our tests in GaN, this method's emission peaks were 0.15 to 0.9 eV too low.", "Cl₂ is taken as no richer than at 1000 K and 1 bar, and all else is at 0 K. With the Fermi level less than 2.52 eV below the conduction-band bottom its energy is below zero, so it would form until it had pushed the Fermi level back.", "The level (+1/0) lies inside r²SCAN's own valence band, and would leave the gap if it moved with that edge to HSE06's. By this method, the last hole at a charge of +1 is bound hardly more deeply, if at all, than one that traps itself in the perfect crystal, which gains 1.08 eV with its self-interaction avoided. So it may belong or pass to the host, and that charge may not be stable. This Mg has no valence electron left to give once the defect's charge is −1, so at +1 the further holes are on the host's atoms. Only the nearest neighbours are listed, so longer bonds may be left out. HSE06 often makes so wide a gap too narrow, by a few tenths of an eV or, in the widest, by over 2 eV, so levels may lie further from one edge or both than is given, and one just inside the true gap may be missed. The edges' error also passes into the formation energies of charged states, and of those with a shallow or localised carrier.", "The remaining notes are on the crystal's structure and ground state.", "Its volume ends 5% smaller than in the measured structure from which it began. The calculation leaves out thermal and zero-point expansion."]}, "run_times": {"this_property": ["Our DFT code, r²SCAN single point (48 atoms, 12 k-points): 48 s on 4 vCPUs (AMD EPYC).", "Our DFT code, r²SCAN single point (48 atoms, 48 k-points): 26 s on 16 vCPUs (AMD EPYC).", "Our DFT code, r²SCAN single point with band energies, 3 runs (48 atoms): from 18 s (12 k-points, bands at 3 k-points) to 33 s (12 k-points, bands at 18 k-points) on 16 vCPUs (AMD EPYC), summing to 70 s.", "Our DFT code, HSE06 single point (48 atoms, 3 k-points): 2.0 min on 32 vCPUs (AMD EPYC).", "Our DFT code, r²SCAN DFPT Γ-point phonons, permittivity and Born charges with their ground state (48 atoms, 12 k-points): 90 min on 16 vCPUs (AMD EPYC).", "pydefect, finite-size charge corrections, 11 runs: 2 s each on 4 vCPUs (AMD EPYC), summing to 22 s.", "Its runs, timed or not, include those on the perfect crystal, and any on an element, but not those behind its hull of competing phases."]}}